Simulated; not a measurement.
{"formula": "Mg2GeSe4", "space_group": "Pnma", "property": "point defect", "of": {"defect": "interstitial H"}, "method": {"name": "r²SCAN supercell at one k-point, searched from several starting structures in PBEsol, corrected for its size, and set against HSE06's band edges", "program": "VASP 6.6.1, with our DFT code for the band edges and the permittivity, and pydefect 0.10.1 for the correction", "known_error": "This sort of defect wasn't checked systematically, but donors' levels deeper than 0.1 eV were 0.4 eV from measured ones on average, and anion vacancies' 0.6 eV; formation energies were 0.5 eV off for Schottky and Frenkel pairs, nearly all in halides, and a like calculation of neutral oxygen vacancies was 0.8 eV off."}, "notes": ["Charges from +1 to −1 were calculated, in a supercell of 56 atoms whose images lie 10.1 Å apart. There, at one mean-value k-point, away from Γ, VASP relaxed eleven defect structures with PBEsol, and then, with r²SCAN, the best at each charge that the defect held. A relaxation stops, often at its first step in the second functional, once it is predicted to gain under 4 meV more in the first or 8 meV in the second, and that gain is counted. One that runs out of steps may have up to 50 meV left. The size correction (after Kumagai and Oba) uses a static permittivity of 9.8 to 11.5 by axis.", "H₂ is taken as no richer than at 1000 K and 1 bar, and all else is at 0 K.", "Only its likeliest places were calculated, so a lower one may have been missed. Only the nearest neighbours are listed, so longer bonds may be left out. HSE06 often makes so wide a gap too narrow, by a few tenths of an eV or, in the widest, by over 2 eV, so levels may lie further from one edge or both than is given, and one just inside the true gap may be missed. The edges' error also passes into the formation energies of charged states, and of those with a shallow or localised carrier.", "The remaining notes are on the crystal's structure and ground state.", "The gap in r²SCAN is typically 20 to 30% too narrow, by our tests."], "caution": "The crystal's structure or ground state is in some doubt; see the notes after the results.", "structure": {"cell": {"a": 13.503, "b": 7.856, "c": 6.341}, "sites": [["Mg", "4a", 0, 0, 0], ["Mg", "4c", 0.2312, 0.25, 0.4968], ["Ge", "4c", 0.4116, 0.25, 0.9108], ["Se", "4c", 0.0709, 0.25, 0.748], ["Se", "4c", 0.4073, 0.25, 0.2787], ["Se", "8d", 0.168, 0.5157, 0.2458]], "relaxed_in": "r²SCAN", "starting_structure": "a calculated one from the Materials Project"}, "values": {"host_band_gap_eV": 2.43, "stable_charges": [1, -1], "transition_levels": [{"charges": "+1/-1", "above_valence_band_eV": 1.73, "below_conduction_band_eV": 0.7}], "formation_energy_with_fermi_level_at_valence_band_top_eV": {"+1": 0.24, "0": 2.21, "-1": 3.71}, "formation_energy_with_fermi_level_in_mid_gap_eV": 1.46, "growth_for_these_energies": {"favours_the_defect": "most", "chemical_potentials_from_elements_at_0_K_eV": {"H": -0.71}, "in_equilibrium_with": ["H₂ gas at 1000 K and 1 bar"]}, "capture_of_a_carrier": {"charge_before": -1, "captures": "hole", "zero_phonon_line_eV": 1.5, "relaxation_energy_eV": 0.52, "mean_phonon_energy_meV": 43, "huang_rhys_factor": 12.0, "classical_barrier_to_nonradiative_capture_eV": 0.45, "emission_peak_if_radiative_eV": 0.97, "emission_width_at_300_K_eV": 0.43}}, "ground_state": {"method": "r²SCAN", "program": "our DFT code", "energy_above_hull_meV_per_atom": 0, "magnetic_order": "none"}, "notes_on_the_results": {"notes": ["Aligned by the mean electrostatic potential, HSE06's valence-band top lies 0.34 eV below r²SCAN's, and its conduction-band bottom 0.22 eV above r²SCAN's, whose gap is 1.87 eV with the supercell's settings. Unless it is said below, a deep level stays put while those edges move, so its depth changes by that edge's shift.", "The level (+1/−1) takes more than one electron at once (negative U), and there the charge 0 lies 0.24 eV higher.", "At a charge of +1, it has 1 Se at 1.54 Å. At a charge of −1, it has 1 Se at 1.52 Å.", "At a charge of −1 the defect can capture a hole from the valence-band top, which frees 1.50 eV. The atoms then move, by 4.4 amu^½ Å in mass-weighted distance, and give 0.52 eV to phonons, so the emission peaks at 0.97 eV. Of that relaxation, 0.08 eV is the correction for the cell's size, mostly for the ions' polarisation beyond it. The motion and its forces are only those within the cell. By the forces that set off that motion, the phonons' mean energy is 43 meV, and so the Huang–Rhys factor is 12. That makes the band 0.35 eV wide at half its height in the cold, and 0.43 eV at 300 K. The two states' parabolas cross 0.45 eV up, which is the classical barrier to capture without light. Any error in HSE06's gap passes into these energies. This capture is at the level (0/−1), 1.50 eV above the valence-band top and 0.93 eV below the conduction-band bottom. That isn't among the levels above, since the state at a charge of 0 misses being stable by 0.24 eV where it comes nearest. In that state, with one unpaired electron and 37% of the atoms' spin on one Ge, it has 1 Se at 1.52 Å. Stiff modes rule the phonons' mean energy, so the Huang–Rhys factor is a lower bound. In our tests in GaN, this method's emission peaks were 0.15 to 0.9 eV too low.", "H is bonded at −1 as it is at +1, so it isn't a hydride there, and the two electrons are on the host.", "The remaining notes are on the crystal's structure and ground state.", "Learned potentials relaxed some other structures of this formula and put them higher, and DFT didn't calculate them, so one may still be lower."]}, "run_times": {"this_property": ["Our DFT code, r²SCAN single point (28 atoms, 18 k-points): 24 s on 4 vCPUs (AMD EPYC).", "Our DFT code, HSE06 single point with band energies (28 atoms, 18 k-points, bands at 1 k-point): 2.7 min on 32 vCPUs (AMD EPYC).", "Our DFT code, r²SCAN single point with band energies (28 atoms, 32 k-points, bands at 4 k-points): 13 s on 16 vCPUs (AMD EPYC).", "Our DFT code, r²SCAN DFPT Γ-point phonons, permittivity and Born charges with their ground state (28 atoms, 24 k-points, further k-points of its own for the field's response): 5.5 min on 16 vCPUs (AMD EPYC).", "pydefect, finite-size charge corrections, 20 runs: 2 to 4 s each on 4 vCPUs, summing to 52 s.", "Its runs, timed or not, include those on the perfect crystal, and any on an element, but not those behind its hull of competing phases."]}}